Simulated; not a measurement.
{"formula": "Ba3GeO", "space_group": "Pnma", "property": "Seebeck coefficient against doping and temperature", "of": {"carriers": "holes"}, "method": {"name": "Boltzmann equation at a constant relaxation time, on r²SCAN's bands with spin–orbit coupling and without rVV10", "program": "The DFT code and BoltzTraP2 26.3.1", "known_error": "In our tests on 18 doped crystals with gaps under 1 eV in r²SCAN, it missed 76 measured coefficients by 24 μV/K in the median, and nine in ten by under 100. Our checks add no k-points between the lines that a note describes, so a value can occasionally be off by several times what they show, above all where many bands cross near an edge, as in a supercell."}, "notes": ["The undoped values hang on the gap, and the coefficient above all on the assumption that electrons and holes have the same relaxation time. At 300 K they hold only for a perfect crystal, since a real one's defects can outnumber so few carriers.", "Each mass is that of one parabolic band with as many holes and the same conductivity or Seebeck coefficient. Those are of the holes alone, and count the undoped crystal's own among them.", "The values without an axis are for grains of all orientations side by side.", "While one sign of carrier conducts, the coefficient depends on how the relaxation time changes with energy, and not on its length. The second set of values has scattering in proportion to the density of states, which in doped crystals missed measurements by more, nearly always falling short, and sometimes had the wrong sign.", "The highest power factor is sought among the dopings of 10¹⁷ to 10²¹ per cm³ that give the coefficient the carriers' own sign, and leave the Fermi level within 0.5 eV of the gap.", "Doping only moves the Fermi level in the static crystal's bands, which is crude at 10²¹ per cm³. Phonon drag and polarons are left out, and whether the crystal can be so doped or so heated isn't calculated."], "caution": "Some of these results are doubtful; see the notes after them.", "values": {"net_doping_per_cm3": [1e+18, 1e+19, 1e+20, 1e+21], "seebeck_coefficient_microvolt_per_K": {"300 K": [564, 368, 186, 60], "600 K": [216, 451, 275, 109], "900 K": [17, 182, 315, 144]}, "seebeck_coefficient_with_scattering_by_density_of_states_microvolt_per_K": {"300 K": [501, 306, 136, 20], "600 K": [-207, 330, 211, 50], "900 K": [-195, -113, 218, 81]}, "seebeck_coefficient_by_axis_microvolt_per_K": {"a": {"300 K": [576, 379, 194, 60], "600 K": [194, 456, 281, 114], "900 K": [-27, 148, 320, 152]}, "b": {"300 K": [582, 385, 197, 60], "600 K": [null, 446, 280, 106], "900 K": [-54, 108, 310, 139]}, "c": {"300 K": [546, 351, 174, 61], "600 K": [406, 451, 267, 108], "900 K": [159, 292, 314, 141]}}, "conductivity_over_relaxation_time_1e18_per_ohm_m_s": {"300 K": [0.04, 0.4, 3.8, 34], "600 K": [0.09, 0.37, 3.5, 31], "900 K": [0.67, 0.72, 3.2, 27]}, "conductivity_over_relaxation_time_by_axis_1e18_per_ohm_m_s": {"a": {"300 K": [0.032, 0.32, 3.2, 31], "600 K": [0.08, 0.32, 3.1, 28], "900 K": [0.66, 0.69, 2.9, 25]}, "b": {"300 K": [0.032, 0.32, 3.3, 33], "600 K": [0.1, 0.33, 3.2, 29], "900 K": [0.77, 0.76, 2.9, 25]}, "c": {"300 K": [0.055, 0.54, 4.9, 39], "600 K": [0.088, 0.45, 4.3, 36], "900 K": [0.59, 0.73, 3.7, 31]}}, "undoped_seebeck_coefficient_microvolt_per_K": {"300 K": null, "600 K": null, "900 K": -3}, "undoped_seebeck_coefficient_with_scattering_by_density_of_states_microvolt_per_K": {"300 K": -633, "600 K": -312, "900 K": -201}, "undoped_seebeck_coefficient_by_axis_microvolt_per_K": {"a": {"300 K": null, "600 K": null, "900 K": -48}, "b": {"300 K": -427, "600 K": -151, "900 K": -71}, "c": {"300 K": 464, "600 K": 235, "900 K": 139}}, "undoped_conductivity_over_relaxation_time_1e18_per_ohm_m_s": {"300 K": 0.0004, "600 K": 0.086, "900 K": 0.68}, "undoped_conductivity_over_relaxation_time_by_axis_1e18_per_ohm_m_s": {"a": {"300 K": 0.00033, "600 K": 0.078, "900 K": 0.66}, "b": {"300 K": 0.00056, "600 K": 0.11, "900 K": 0.78}, "c": {"300 K": 0.00031, "600 K": 0.07, "900 K": 0.58}}, "undoped_carriers_of_each_sign_per_cm3": {"300 K": 4000000000000000.0, "600 K": 1e+18, "900 K": 9.5e+18}, "fermi_level_below_the_valence_band_top_eV": {"300 K": [-0.1, -0.04, 0.03, 0.18], "600 K": [-0.24, -0.15, -0.02, 0.16], "900 K": [-0.28, -0.24, -0.1, 0.13]}, "conductivity_mass_in_electron_masses": {"300 K": [0.71, 0.71, 0.74, 0.82], "600 K": [0.79, 0.79, 0.8, 0.91], "900 K": [0.9, 0.9, 0.91, 1.0]}, "seebeck_mass_in_electron_masses": {"300 K": [1.7, 1.7, 1.8, 2.0], "600 K": [1.9, 1.9, 1.9, 2.0], "900 K": [1.9, 1.9, 1.9, 1.9]}, "highest_power_factor_over_relaxation_time_1e10_W_per_m_K2_s": {"300 K": 15, "600 K": 39, "900 K": 57}, "doping_at_that_power_factor_per_cm3": {"300 K": 3e+20, "600 K": 6e+20, "900 K": 7e+20}, "seebeck_coefficient_at_that_power_factor_microvolt_per_K": {"300 K": 121, "600 K": 146, "900 K": 166}, "gap_of_these_bands_eV": 0.45}, "structure": {"cell": {"a": 7.58, "b": 10.705, "c": 7.511}, "sites": [["Ba", "4c", 0.0148, 0.25, 0.073], ["Ba", "8d", 0.217, 0.0379, 0.7162], ["Ge", "4c", 0.4706, 0.25, 0.9902], ["O", "4a", 0, 0, 0]], "relaxed_in": "r²SCAN+rVV10", "starting_structure": "a calculated one from the Materials Project"}, "ground_state": {"method": "r²SCAN+rVV10", "program": "dft", "energy_above_hull_meV_per_atom": 0, "magnetic_order": "none"}, "notes_on_the_results": {"notes": ["The undoped crystal's own electrons and holes change the coefficient by 10 μV/K or more up to 10¹⁹ per cm³ at 600 K and up to 10²⁰ at 900 K, and the second set's often at heavier doping and lower temperature too. Those values hang on the gap, and on giving electrons and holes the same relaxation time. r²SCAN usually makes a gap too narrow.", "The bands have a gap of 0.45 eV, against a gap of 0.45 eV without spin–orbit coupling.", "Within 0.3 eV of their top, the valence bands have maxima at Γ (one valley), at Γ (one valley, shared by 2 bands, 0.04 eV lower), at Γ (one valley, shared by 2 bands, 0.12 eV lower), at Γ (one valley, 0.25 eV lower) and further off at other points. Valleys with a barrier of under 15 meV between them count as one. Where two bands cross, the interpolation can make the crossing look like a valley.", "The sums count the calculated bands' states within 1.2 eV of the band edges, with BoltzTraP2's limit on the Fermi function's argument (fd._FD_XMAX) set to 60. For the second set, our script finds the mean squared velocity at each energy in bins of 0.005 meV, on up to eight randomly shifted k-meshes.", "BoltzTraP2 interpolated the bands from 393 k-points that symmetry leaves distinct, and misses further points near the edges by about 2 meV. The crystal's lattice planes lie up to 10.7 Å apart, so each k-point near a band edge was put on a line of 12 across the zone, at right angles to those planes. As a check, the sums were repeated with lines of half as many, and with a Fourier series that is smoother from one line to the next, each time with other random shifts. That changes the given tables of Seebeck coefficients and conductivities by 5% or less, with a coefficient's size taken as at least 86 μV/K and at most 500. Any that it changes by over 5%, or doesn't give, is null, as is an axis's coefficient wherever its conductivity is. So is any mass or power factor that rests on one, or itself changes by over 10%, or whose best doping isn't settled.", "The remaining notes are on the crystal's structure and ground state.", "In r²SCAN+rVV10, a gap as narrow as this crystal's is often half the real one, or less."]}, "run_times": {"this_property": ["r²SCAN single point, 2 runs (20 atoms): 16 s (3×3×3 k-mesh) and 56 s (72 k-points) on 4 vCPUs (Intel Xeon Platinum 8259CL).", "r²SCAN single point with band energies, 3 runs (20 atoms, 36 k-points): from 16 s (bands at 4 k-points) to 59 s (bands at 72 k-points) on 4 vCPUs, summing to 98 s.", "r²SCAN+SOC single point with band energies, 6 runs (20 atoms, 36 k-points): from 26 s (bands at 6 k-points) to 2.5 min (bands at 101 k-points) on 16 vCPUs, summing to 9.2 min.", "BoltzTraP2, band interpolation and Boltzmann transport, 3 runs (20 atoms, 21 bands): from 16 s to 28 s (both of those: 393 irreducible k-points) on 4 vCPUs (AMD EPYC), summing to 64 s.", "BoltzTraP2, band interpolation and search for valleys (20 atoms, 21 bands, 197 irreducible k-points): 4 s on 4 vCPUs (Intel Xeon).", "Together these used 2.7 vCPU-hours."]}}